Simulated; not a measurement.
{"formula": "CaMnTi2O6", "space_group": "P4_2mc", "property": "phonon spectrum", "method": {"name": "harmonic phonons by finite displacements in r²SCAN+U", "program": "The DFT code for the forces and phonopy 4.13 for the interpolation, with our own scripts for the force constants and sums", "known_error": "In our tests of r²SCAN on magnetic insulators, mostly with a U, the highest optical frequency at Γ, without any longitudinal shift, was typically 1% from the measured one and at worst 35% (17 crystals), and the entropy, which lacks the spins' part, up to 22% too low (4)."}, "notes": ["The force constants are from frozen waves at 6 distinct wavevectors, on a superlattice that is at least 15 Å across.", "The LO–TO splitting is from Born charges and ε∞ found by perturbation theory with PBEsol+U, on the crystal as relaxed in PBEsol+U, with a U of 3.9 eV on Mn, so the longitudinal modes and the highest frequency are less sure than the rest.", "The sums over the modes are given whether or not the crystal survives to each temperature, and leave out anharmonicity, thermal expansion and the spins' part.", "An instability between the calculated wavevectors could be missed, as could a weak one to a uniform strain.", "The Debye temperature is that of a Debye spectrum with the same mean frequency, and can lie far from the usual one, which rests on the sound waves.", "The dispersion's lines are in the reciprocal axes of the conventional cell, and run from Γ up to the wave that doubles the primitive cell. A point with * is interpolated, which is least sure for the lowest branches, and can make a real mode imaginary. At ζ = 0 the longitudinal modes have their shift for that direction. Only the lowest and the highest modes are listed, and … stands for the rest.", "The remaining notes are on the crystal's structure and ground state.", "The measured crystal that matches it was made under high pressure, and may be only metastable at normal pressure.", "In our tests on oxides of divalent Mn or Ni, the gap in r²SCAN with a U was mostly too narrow, by up to 1.8 eV.", "r²SCAN+U can choose the wrong magnetic order, or give one to a crystal that really has none."], "structure": {"cell": {"a": 7.526, "c": 7.628}, "sites": [["Ca", "2a", 0, 0, 0], ["Ca", "2b", 0.5, 0.5, 0.0525], ["Mn", "2c", 0, 0.5, 0.0225], ["Mn", "2c", 0, 0.5, 0.5809], ["Ti", "8f", 0.245, 0.2574, 0.285], ["O", "4d", 0.1943, 0, 0.7371], ["O", "4d", 0.2977, 0, 0.3314], ["O", "4e", 0.2093, 0.5, 0.2023], ["O", "4e", 0.3052, 0.5, 0.8063], ["O", "8f", 0.1975, 0.3026, 0.5208]], "relaxed_in": "r²SCAN+U (U = 1.7 eV on Mn and 1.4 eV on Ti)", "starting_structure": "a measured one from the Crystallography Open Database"}, "values": {"has_imaginary_modes": false, "highest_frequency_cm-1": 791, "optical_frequencies_at_gamma_cm-1": [89, 89, 102, 106, 109, 109, 126, 132, 132, 132, 141, 141, 141, 153, 153, 160, 160, 166, 167, 173, 173, 174, 185, 185, 186, 188, 192, 192, 197, 197, 202, 207, 218, 218, 223, 232, 232, 235, 246, 251, 256, 256, 261, 263, 268, 268, 272, 276, 276, 282, 297, 297, 301, 312, 312, 328, 328, 328, 335, 335, 343, 343, 344, 345, 347, 353, 357, 357, 371, 371, 374, 378, 405, 405, 413, 417, 417, 432, 433, 436, 436, 442, 468, 468, 468, 470, 471, 477, 477, 483, 487, 494, 497, 505, 509, 509, 510, 518, 520, 520, 525, 525, 528, 539, 561, 565, 576, 576, 580, 580, 717, 717, 758, 759, 772, 772, 791], "frequencies_at_zone_boundary_cm-1": {"Z": [80, 80, 84, 84, 107, 107, 118, 118, 129, 129, 134, 134, 135, 135, 141, 141, 162, 162, 163, 163, 163, 163, 175, 175, 176, 176, 179, 179, 186, 186, 200, 200, 202, 202, 216, 216, 227, 227, 239, 239, 246, 246, 257, 257, 258, 258, 270, 270, 272, 272, 282, 282, 299, 299, 308, 308, 315, 315, 318, 318, 326, 326, 327, 327, 357, 357, 357, 357, 364, 364, 379, 379, 388, 388, 388, 388, 421, 421, 426, 426, 436, 436, 441, 441, 453, 453, 470, 470, 473, 473, 477, 477, 500, 500, 505, 505, 508, 508, 516, 516, 519, 519, 529, 529, 547, 547, 550, 550, 555, 555, 566, 566, 737, 737, 764, 764, 765, 765, 778, 778], "X": [88, 89, 90, 93, 107, 108, 109, 121, 122, 127, 133, 136, 141, 143, 143, 147, 155, 157, 158, 162, 169, 171, 174, 175, 181, 182, 184, 190, 198, 198, 198, 200, 217, 223, 230, 231, 231, 240, 241, 252, 255, 259, 260, 260, 268, 273, 276, 278, 279, 282, 283, 294, 297, 300, 313, 316, 316, 324, 324, 328, 329, 338, 344, 348, 353, 353, 362, 363, 363, 365, 365, 371, 373, 376, 393, 393, 398, 402, 412, 420, 429, 434, 438, 441, 442, 452, 466, 468, 473, 475, 484, 487, 489, 493, 493, 495, 497, 502, 507, 509, 510, 514, 522, 528, 541, 549, 555, 562, 569, 573, 575, 589, 718, 745, 749, 749, 768, 779, 782, 785], "R": [93, 97, 101, 103, 109, 113, 114, 114, 119, 126, 129, 132, 133, 137, 142, 148, 151, 154, 161, 168, 170, 171, 177, 181, 183, 188, 198, 198, 201, 208, 212, 214, 218, 233, 237, 238, 241, 243, 251, 254, 254, 259, 264, 267, 270, 271, 272, 272, 273, 288, 292, 293, 294, 308, 309, 314, 315, 321, 331, 332, 334, 340, 343, 352, 355, 355, 359, 364, 367, 369, 370, 373, 376, 384, 391, 399, 400, 401, 406, 407, 420, 428, 438, 441, 443, 450, 455, 459, 473, 478, 482, 492, 493, 494, 497, 498, 504, 510, 512, 513, 525, 532, 534, 534, 541, 548, 549, 550, 551, 564, 570, 576, 736, 763, 763, 765, 770, 771, 779, 782], "M": [96, 96, 102, 102, 107, 114, 116, 122, 128, 128, 134, 138, 139, 139, 142, 142, 142, 148, 174, 179, 179, 179, 182, 191, 191, 191, 210, 210, 217, 218, 220, 220, 220, 221, 230, 231, 247, 247, 250, 259, 264, 264, 268, 273, 273, 275, 278, 291, 297, 302, 303, 306, 306, 315, 322, 322, 330, 330, 330, 333, 341, 343, 343, 344, 347, 349, 356, 356, 364, 364, 378, 380, 381, 381, 382, 386, 386, 394, 403, 403, 411, 411, 439, 439, 440, 452, 453, 467, 468, 468, 476, 483, 486, 486, 488, 490, 510, 513, 513, 515, 516, 517, 523, 524, 524, 541, 541, 544, 571, 576, 592, 592, 743, 752, 752, 759, 776, 779, 785, 785], "A": [98, 98, 109, 109, 109, 109, 119, 119, 122, 122, 131, 131, 141, 141, 142, 142, 155, 155, 164, 164, 167, 167, 169, 169, 186, 186, 215, 215, 227, 227, 238, 238, 243, 243, 245, 245, 247, 247, 272, 272, 277, 277, 283, 283, 286, 286, 290, 290, 298, 298, 302, 302, 309, 309, 310, 310, 315, 315, 325, 325, 330, 330, 349, 349, 355, 355, 363, 363, 366, 366, 369, 369, 380, 380, 392, 392, 394, 394, 402, 402, 418, 418, 433, 433, 436, 436, 440, 440, 476, 476, 486, 486, 496, 496, 503, 503, 506, 506, 508, 508, 515, 515, 530, 530, 549, 549, 549, 549, 559, 559, 580, 580, 761, 761, 766, 766, 774, 774, 786, 786]}, "dispersion_cm-1": {"(ζ, 0, 0)": {"ζ = 0": [0, 0, 0, 89, 91, 102, 106, 109, 122, 126, 131, 132, 132, 141, 141, 143, 153, 153, "…", 758, 759, 772, 778, 791], "ζ = 1/4*": [51, 52, 95, 97, 101, 104, 105, 116, 117, 123, 129, 129, 137, 142, 144, "…", 759, 761, 775, 780, 790], "ζ = 1/2": [88, 89, 90, 93, 107, 108, 109, 121, 122, 127, 133, 136, 141, 143, 143, "…", 749, 768, 779, 782, 785]}, "(ζ, ζ, 0)": {"ζ = 0": [0, 0, 0, 89, 91, 102, 106, 109, 122, 126, 131, 132, 132, 141, 141, 143, 153, 153, "…", 758, 759, 772, 778, 791], "ζ = 1/4*": [70, 70, 101, 103, 105, 106, 117, 121, 124, 127, 130, 131, 133, 137, 146, "…", 761, 764, 777, 782, 790], "ζ = 1/2": [96, 96, 102, 102, 107, 113, 116, 122, 128, 128, 134, 138, 139, 139, 142, 142, 142, 148, 174, 179, 179, "…", 752, 752, 759, 776, 779, 785, 785]}, "(0, 0, ζ)": {"ζ = 0": [0, 0, 0, 89, 89, 106, 109, 109, 117, 126, 131, 132, 132, 141, 141, 141, 153, 153, 160, 160, 166, 167, 173, 173, "…", 746, 758, 759, 772, 772, 791], "ζ = 1/4*": [49, 49, 88, 92, 92, 107, 111, 111, 117, 127, 127, 132, 133, 143, 143, 148, 148, 149, 157, 157, 167, 170, "…", 753, 763, 765, 771, 771, 788], "ζ = 1/2": [80, 80, 84, 84, 107, 107, 118, 118, 129, 129, 134, 134, 135, 135, 141, 141, 162, 162, 163, 163, 163, 163, 175, 175, 176, 176, 179, 179, 186, 186, "…", 566, 566, 737, 737, 764, 764, 765, 765, 778, 778]}}, "density_of_states": {"bin_width_cm-1": 40, "percent_of_modes": [0, 1, 6, 9, 8, 7, 9, 8, 9, 7, 6, 6, 9, 6, 3, 0, 0, 0, 2, 4]}, "mean_frequency_cm-1": 351, "mean_frequency_by_element_cm-1": {"Ca": 207, "Mn": 177, "Ti": 309, "O": 417}, "debye_temperature_of_the_mean_frequency_K": 672, "widest_gap_cm-1": 114, "branch_groups": [{"branches": 112, "range_cm-1": [0, 592], "kinetic_energy_percent": {"O": 58, "Ti": 21, "Ca": 11, "Mn": 11}}, {"branches": 8, "range_cm-1": [706, 791], "kinetic_energy_percent": {"O": 91}}], "zero_point_energy_meV_per_atom": 65.2, "vibrational_free_energy_meV_per_atom": {"50 K": 65, "100 K": 64, "200 K": 56, "298 K": 41, "600 K": -43, "1000 K": -209}, "vibrational_entropy_J_per_K_mol_atoms": {"50 K": 0.7, "100 K": 3.8, "200 K": 11.5, "298 K": 18.5, "600 K": 33.6, "1000 K": 45.8}, "isochoric_heat_capacity_J_per_K_mol_atoms": {"50 K": 2.1, "100 K": 7.3, "200 K": 15.3, "298 K": 19.4, "600 K": 23.2, "1000 K": 24.3}, "isochoric_specific_heat_at_298_K_J_per_g_K": 0.675, "mean_on_site_force_constant_N_per_m": {"Ca": 122, "Mn": 131, "Ti": 334, "O": 190}, "rms_displacement_along_one_axis_at_298_K_Å": {"Ca": 0.086, "Mn": 0.086, "Ti": 0.063, "O": 0.076}, "rms_displacement_along_one_axis_at_0_K_Å": {"Ca": 0.049, "Mn": 0.046, "Ti": 0.039, "O": 0.055}, "rms_displacement_by_axis_at_298_K_Å": {"Ca": {"c": 0.069, "perpendicular to c": 0.093}, "Mn": {"c": 0.095, "perpendicular to c": 0.081}, "Ti": {"c": 0.064, "perpendicular to c": 0.063}, "O": {"c": 0.076, "perpendicular to c": 0.076}}}, "ground_state": {"method": "r²SCAN+U", "program": "dft", "energy_above_hull_meV_per_atom": 14, "magnetic_order": "antiferromagnetic"}, "notes_on_the_results": {"notes": ["The optical frequencies at Γ are without the shift of the longitudinal modes, which takes none above the highest.", "The zone's boundary is listed only where a wave doubles the cell. The softest mode there has 33% of its kinetic energy on Ti, 29% on Ca, 22% on Mn and 16% on O, and moves the atoms mostly perpendicular to c.", "The forces are those of its calculated antiferromagnetic order at 0 K."]}, "run_times": {"this_property": ["r²SCAN+U single point, 153 runs (spin-polarised): from 44 s (40 atoms, 4×4×4 k-mesh) to 4.8 min (80 atoms, 32 k-points) on 16 vCPUs, summing to 5.5 h.", "PBEsol+U single point (40 atoms, 3×3×3 k-mesh, spin-polarised): 53 s on 4 vCPUs (AMD EPYC).", "PBEsol+U single point (40 atoms, 5×5×5 k-mesh, spin-polarised): 29 s on 16 vCPUs (AMD EPYC).", "PBEsol+U relaxation (40 atoms, 3×3×3 k-mesh, spin-polarised, 6 steps): 28 s on 16 vCPUs (AMD EPYC).", "PBEsol+U single point with band energies, 2 runs (40 atoms, 5×5×5 k-mesh, spin-polarised): 44 s (bands at 8 k-points) and 61 s (bands at 36 k-points) on 16 vCPUs (AMD EPYC).", "PBEsol+U DFPT permittivity and Born charges with their ground state (40 atoms, 36 k-points, further k-points of its own for the field's response, spin-polarised): 2.6 min on 16 vCPUs (AMD EPYC).", "phonopy, phonon spectrum and thermal properties from given force constants (40 atoms): 7 s on 4 vCPUs (AMD EPYC).", "phonopy, phonon density of states from given force constants (40 atoms): 4 s on 4 vCPUs (AMD EPYC).", "phonopy, phonon dispersion from given force constants (40 atoms): 3 s on 4 vCPUs (AMD EPYC).", "Together these used 90 vCPU-hours."]}}